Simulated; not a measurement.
{"material": "amorphous SnO₂", "defect": "interstitial O", "method": "These results are calculated by density functional theory, in the hybrid HSE06 unless a key names another functional. The film is modelled by 6 periodic cells, with no surface, which were chosen from 8 for a low energy and a wide gap. First the learned potential PET-MAD-S 1.6 quenched them from the melt at about 60 K/ps, with springs to keep hot anions from pairing. r²SCAN then aged each by keeping whichever of over 100 local disturbances lowered it, and r²SCAN+rVV10 relaxed it to zero stress. Plain r²SCAN then relaxed its atoms once more. Each site is a random hollow of a cell. The film only relaxes about the defect, and isn't melted or annealed with it. The search can move the defect by a bond or more, and to another place at each charge. Our plane-wave PAW DFT code relaxed each charge at fixed volume and spin, first in r²SCAN (500 eV) from distorted starts and from the neighbouring charges' structures, and then in HSE06 (450 eV) from the best of those, at the k-point (¼, ¼, ¼), with Γ too for the band edges. Spin–orbit coupling and zero-point motion are left out. Charged cells have Kumagai and Oba's correction, and vertical levels that of Gake et al., both in our own code, with the film's dielectric constants from perturbation theory in r²SCAN, at Γ in one to three of its cells.", "known_error": "In our tests, mostly on vacancies, H and main-group guests in oxides and nitrides, a site's thermodynamic level in HSE06 moved by 0.05 eV in VASP at the same structures (root mean square), by 0.2 in a cell four times as large, and by 0.2 with 60% more starts, which moved a mean of six sites by 0.1. Most hardly moved, and a few by 1 eV or more. Those starts moved HSE06's vertical levels by 0.4 eV, and formation energies in both HSE06 and r²SCAN by 0.2, apart from two sites in Si₃N₄. Where we compared them, HSE06's gaps of such cells lay from about 1.5 eV under measured ones (SiO₂ and AlN) to about 1 over (Nb₂O₅), so whether a level near an edge is in a real film's gap isn't settled.", "check_against_measurements": "In HSE06, eleven vertical levels in amorphous oxides were 0.9 eV from measured absorption, photoemission and detrapping energies (root mean square), which misses our bar of 0.6, though an absorption also has the attraction that these leave out. The error in a change was 1.2 eV, against 2.1 for predicting none. HSE06's thermodynamic levels in two silicate glasses failed against redox potentials in melts: under 80% of pairs were in order, and changes were worse than predicting none. A melt compensates each charge and these cells don't, and the errors follow the defect's charge, by about 1 eV for each unit.", "definitions": "A level is the Fermi level at which two relaxed charges are equal in energy, whatever barrier lies between them. A vertical level keeps the atoms of its first charge, and has no attraction between electron and hole. Each method's edges are its own highest filled and lowest empty levels of the same cell with nothing added. They can be tail states, and they and the film's own traps can lie on the miscoordinated atoms that a fast quench leaves. U is the level at which a charge gains an electron less that at which it loses one. It is given only at sites where every carrier is on or beside the defect, so its mean needn't be the difference of the mean levels. A carrier counts as spread if under about half of it lies in a sphere of 15 atoms' volume. So small a cell can't hold a shallow, hydrogen-like state. A state with no unpaired electron is spin-restricted. Each method has its own state of each charge, which is the lowest that it found, except that one with a spread carrier has to be 0.7 eV lower to count, and one with a carrier trapped elsewhere 0.5 eV. Charges that weren't tried can be lower, as the film itself can trap further carriers. A bond is any contact within 0.45 Å of the covalent radii's sum that no third atom bridges at over 80°. Formation energies have the Fermi level at the method's own valence edge, and exchange atoms with O₂ molecules. They leave out what the glass itself gained, where undoing the defect shows a gain. An atom's spin or share is that in its Voronoi cell.", "charges_tried": ["+1", "0", "−1", "−2"], "site": "1 of 6", "place_angstrom": [9.31, 4.3, 3.52], "the_host_cells_atoms_by_number_of_bonds_in_r2scan": {"O": {"2": 5, "3": 62, "4": 3}, "Sn": {"5": 4, "6": 29, "7": 2}}, "structure_before_relaxing_made_from_the_r2scan_host": {"lattice_angstrom": [[10.602, -0.053, 0.239], [-0.054, 11.12, -0.264], [0.242, -0.263, 10.924]], "positions_angstrom": {"O1": [1.65, 2.74, 5.68], "O2": [2.66, 5.49, 4.96], "O3": [7.41, 0.37, 5.89], "O4": [7.92, 1.94, 10.71], "O5": [7.89, 7.02, 9.37], "O6": [4.14, 10.23, 9.63], "O7": [2.91, 3.25, 3.35], "O8": [1.44, 6.96, 2.18], "O9": [3.65, 5.37, 1.95], "O10": [7.03, 9.07, 6.51], "O11": [3.47, 8.07, 3.47], "O12": [10.65, 2.33, 10.8], "O13": [3.92, 4.09, 7.29], "O14": [6.04, 5.16, 8.95], "O15": [4.78, 7.56, 8.81], "O16": [5.11, 10.48, 3.61], "O17": [9.92, 7.52, 5.98], "O18": [1.2, 3.6, 8.35], "O19": [5.1, 0.08, 7.73], "O20": [2.6, 2.43, 0.7], "O21": [1.76, 8.04, 5.67], "O22": [6.8, 9.24, 9.36], "O23": [4.66, 9.25, 1.39], "O24": [6.0, 4.23, 0.2], "O25": [6.29, 0.24, 0.86], "O26": [1.23, 9.69, 3.37], "O27": [10.28, 8.67, 0.26], "O28": [3.11, 0.75, 3.04], "O29": [4.24, 9.07, 6.22], "O30": [2.21, -0.26, 6.39], "O31": [0.73, 4.78, 10.64], "O32": [10.18, 0.69, 7.74], "O33": [8.98, 3.09, 8.54], "O34": [6.59, 1.6, 3.68], "O35": [6.72, 6.08, 1.84], "O36": [3.02, 1.63, 8.25], "O37": [5.17, 6.5, 6.67], "O38": [0.28, 1.32, 3.95], "O39": [4.67, 1.36, 5.63], "O40": [7.97, 6.03, 4.22], "O41": [9.54, 6.23, 1.57], "O42": [0.48, 0.4, 1.63], "O43": [7.64, 8.59, 0.93], "O44": [5.81, 3.66, 4.88], "O45": [5.17, 2.55, 1.91], "O46": [4.93, 7.05, 0.31], "O47": [6.6, 2.84, 7.31], "O48": [5.47, 1.95, 9.53], "O49": [8.61, 4.67, 10.46], "O50": [2.73, 6.84, 10.25], "O51": [7.82, 0.35, 8.64], "O52": [9.52, 8.58, 3.3], "O53": [3.47, 4.07, 9.98], "O54": [8.45, 3.22, 2.33], "O55": [2.49, 6.27, 7.48], "O56": [9.6, 10.63, 10.35], "O57": [7.67, 5.95, 6.82], "O58": [8.22, 11.07, 2.39], "O59": [10.66, 5.15, 7.08], "O60": [10.64, 6.65, 9.26], "O61": [1.75, 9.07, 8.59], "O62": [0.66, 3.79, 2.19], "O63": [6.53, 8.31, 3.24], "O64": [2.26, 9.52, 0.71], "O65": [1.62, 0.42, 9.66], "O66": [8.85, 3.56, 5.44], "O67": [9.93, 10.46, 5.32], "O68": [9.52, 8.97, 8.14], "O69": [0.2, 5.81, 4.02], "O70": [4.99, 6.31, 4.19], "Sn71": [1.95, 5.13, 3.09], "Sn72": [6.92, 5.88, 10.75], "Sn73": [9.34, 5.52, 5.63], "Sn74": [7.15, 1.9, 1.73], "Sn75": [8.64, 10.34, 6.86], "Sn76": [3.64, 7.3, 5.5], "Sn77": [6.51, 9.97, 2.09], "Sn78": [0.96, 10.14, 10.61], "Sn79": [3.13, 9.88, 2.65], "Sn80": [7.07, 3.28, 9.33], "Sn81": [10.19, 4.69, 9.04], "Sn82": [4.15, 3.81, 0.77], "Sn83": [4.93, 7.07, 2.36], "Sn84": [4.71, 2.22, 7.49], "Sn85": [6.59, 7.56, 7.84], "Sn86": [0.79, 0.98, 5.91], "Sn87": [2.92, 10.64, 7.94], "Sn88": [4.02, 8.39, 10.51], "Sn89": [3.98, 5.65, 8.75], "Sn90": [5.54, 10.44, 5.61], "Sn91": [6.33, 5.49, 5.34], "Sn92": [4.56, 2.13, 3.8], "Sn93": [0.55, 7.86, 4.03], "Sn94": [9.67, 4.19, 1.18], "Sn95": [8.71, 8.8, 10.06], "Sn96": [9.99, 10.62, 3.24], "Sn97": [6.08, -0.03, 9.67], "Sn98": [1.54, 1.96, 2.46], "Sn99": [2.0, 2.49, 9.81], "Sn100": [9.46, 1.25, 9.55], "Sn101": [8.16, 7.27, 2.6], "Sn102": [7.34, 2.36, 5.42], "Sn103": [0.69, 6.99, 0.25], "Sn104": [2.0, 4.42, 6.6], "Sn105": [0.64, 7.77, 7.4], "O106": [9.31, 4.3, 3.52]}}, "gap_in_hse06_ev": 2.41, "gap_in_r2scan_ev": 1.31, "levels": [{"charges": "+1/0", "above_valence_edge_in_hse06_ev": 1.69, "below_conduction_edge_in_hse06_ev": 0.73, "above_valence_edge_in_r2scan_ev": 0.72}, {"charges": "0/−1", "above_valence_edge_in_hse06_ev": 1.98, "below_conduction_edge_in_hse06_ev": 0.43, "above_valence_edge_in_r2scan_ev": 0.94}, {"charges": "−1/−2", "above_valence_edge_in_hse06_ev": 1.63, "below_conduction_edge_in_hse06_ev": 0.79, "above_valence_edge_in_r2scan_ev": 0.79}, {"charges": "0/−2", "above_valence_edge_in_hse06_ev": 1.81, "below_conduction_edge_in_hse06_ev": 0.61, "above_valence_edge_in_r2scan_ev": 0.86}], "vertical_levels": [{"from_charge": "+1", "to_charge": "0", "above_valence_edge_in_hse06_ev": 3.19, "below_conduction_edge_in_hse06_ev": -0.77, "notes_on_hse06": ["Here it lies within the conduction band."]}, {"from_charge": "0", "to_charge": "+1", "above_valence_edge_in_hse06_ev": 0.2, "below_conduction_edge_in_hse06_ev": 2.21}, {"from_charge": "−1", "to_charge": "−2", "above_valence_edge_in_hse06_ev": 3.35, "below_conduction_edge_in_hse06_ev": -0.94, "notes_on_hse06": ["Here it lies within the conduction band."]}, {"from_charge": "−2", "to_charge": "−1", "above_valence_edge_in_hse06_ev": 0.43, "below_conduction_edge_in_hse06_ev": 1.99}], "u_by_charge_in_hse06_ev": {"0": 0.3, "−1": -0.36}, "states_in_hse06": [{"charge": "+1", "unpaired_electrons": 1, "carriers": "on or beside the defect", "lowest_of_the_charges_tried_at_fermi_levels": "below 1.69 eV", "formation_energy_in_hse06_ev": -0.61, "formation_energy_in_r2scan_ev": 0.21, "correction_included_in_hse06_ev": 0.19, "bonds_of_the_added_O": "O at 1.30, Sn at 2.21 Å", "O_atoms_that_moved_over_1.2_angstrom_and_may_have_moved_the_defect": 1, "new_bonds_between_anions": ["O66–O106 at 1.30 Å"], "atoms_with_most_spin": [{"atom": "O106", "spin": 0.49}, {"atom": "O66", "spin": 0.48, "from_the_added_atom_angstrom": 1.3, "bonds": "O at 1.30, Sn at 2.10 Å"}], "unpaired_electrons_tried_in_either_method": [1, 3], "starts": {"HSE06": 2, "r²SCAN": 24}, "largest_force_ev_per_angstrom": 0.015, "relaxed_positions_of_atoms_that_moved_over_0.15_angstrom": {"O3": [7.31, 0.12, 5.83], "O10": [7.06, 8.93, 6.57], "O16": [5.0, 10.39, 3.72], "O17": [9.99, 7.74, 6.02], "O29": [4.25, 8.87, 6.31], "O34": [6.42, 1.45, 3.5], "O37": [5.23, 6.36, 6.7], "O39": [4.8, 1.51, 5.58], "O40": [8.01, 6.17, 4.26], "O44": [5.96, 3.66, 4.67], "O59": [10.6, 5.04, 6.99], "O66": [8.92, 2.66, 5.53], "Sn73": [9.41, 5.87, 5.68], "Sn74": [6.99, 2.04, 1.61], "Sn90": [5.53, 10.16, 5.66], "Sn92": [4.44, 2.13, 3.7], "Sn93": [0.68, 7.93, 3.97], "Sn102": [6.93, 2.02, 5.38], "O106": [8.73, 3.86, 5.07]}}, {"charge": "0", "unpaired_electrons": 0, "carriers": "on or beside the defect", "lowest_of_the_charges_tried_at_fermi_levels": "above 1.69 eV and below 1.81 eV", "formation_energy_in_hse06_ev": 1.08, "formation_energy_in_r2scan_ev": 0.93, "bonds_of_the_added_O": "O at 1.44, Sn at 2.04, Sn at 2.42 Å", "O_atoms_that_moved_over_1.2_angstrom_and_may_have_moved_the_defect": 1, "new_bonds_between_anions": ["O66–O106 at 1.44 Å"], "other_minima": [{"uncorrected_energy_over_this_in_hse06_ev": 0.68, "unpaired_electrons": 0}], "unpaired_electrons_tried_in_either_method": [0, 2], "starts": {"HSE06": 2, "r²SCAN": 25}, "largest_force_ev_per_angstrom": 0.019, "relaxed_positions_of_atoms_that_moved_over_0.15_angstrom": {"O3": [7.31, 0.16, 5.84], "O16": [5.01, 10.39, 3.69], "O17": [10.02, 7.68, 6.02], "O29": [4.3, 8.87, 6.27], "O34": [6.42, 1.48, 3.5], "O37": [5.21, 6.33, 6.7], "O40": [7.97, 6.34, 4.3], "O44": [5.79, 3.62, 4.73], "O45": [5.02, 2.62, 1.87], "O66": [8.85, 2.77, 5.47], "Sn73": [9.38, 5.81, 5.66], "Sn74": [6.96, 2.08, 1.6], "Sn90": [5.51, 10.24, 5.64], "Sn91": [6.46, 5.38, 5.32], "Sn102": [7.02, 2.08, 5.36], "O106": [8.48, 4.09, 5.01]}}, {"charge": "−1", "unpaired_electrons": 1, "carriers": "on or beside the defect", "formation_energy_in_hse06_ev": 3.06, "formation_energy_in_r2scan_ev": 1.87, "correction_included_in_hse06_ev": 0.02, "bonds_of_the_added_O": "Sn at 1.98, Sn at 2.06, Sn at 2.08 Å", "O_atoms_that_moved_over_1.2_angstrom_and_may_have_moved_the_defect": 2, "atoms_with_most_spin": [{"atom": "O66", "spin": 0.89, "from_the_added_atom_angstrom": 2.6, "bonds": "Sn at 2.09, Sn at 2.17 Å"}], "other_minima": [{"uncorrected_energy_over_this_in_hse06_ev": 1.36, "unpaired_electrons": 1, "carriers": "some spread over the cell"}], "unpaired_electrons_tried_in_either_method": [1], "starts": {"HSE06": 2, "r²SCAN": 24}, "largest_force_ev_per_angstrom": 0.041, "relaxed_positions_of_atoms_that_moved_over_0.15_angstrom": {"O17": [10.04, 7.63, 6.0], "O30": [2.07, -0.23, 6.49], "O32": [10.19, 0.58, 7.86], "O39": [4.56, 1.25, 5.62], "O40": [7.96, 6.44, 4.3], "O44": [5.57, 3.57, 5.05], "O57": [7.67, 6.1, 6.86], "O59": [10.55, 4.99, 6.97], "O66": [9.41, 2.09, 6.03], "Sn73": [9.31, 5.76, 5.63], "Sn91": [6.43, 5.37, 5.33], "O106": [8.11, 4.14, 5.21]}}, {"charge": "−2", "unpaired_electrons": 0, "lowest_of_the_charges_tried_at_fermi_levels": "above 1.81 eV", "formation_energy_in_hse06_ev": 4.69, "formation_energy_in_r2scan_ev": 2.66, "correction_included_in_hse06_ev": 0.17, "bonds_of_the_added_O": "Sn at 1.97, Sn at 1.99, Sn at 2.11 Å", "O_atoms_that_moved_over_1.2_angstrom_and_may_have_moved_the_defect": 2, "unpaired_electrons_tried_in_either_method": [0], "starts": {"HSE06": 2, "r²SCAN": 15}, "largest_force_ev_per_angstrom": 0.018, "relaxed_positions_of_atoms_that_moved_over_0.15_angstrom": {"O1": [1.95, 2.69, 5.89], "O4": [7.98, 2.01, 10.83], "O11": [3.56, 8.02, 3.36], "O13": [3.68, 4.28, 7.39], "O28": [3.22, 0.73, 2.87], "O29": [4.26, 9.01, 6.04], "O30": [2.01, -0.13, 6.52], "O32": [10.19, 0.53, 7.95], "O33": [8.79, 3.1, 8.59], "O34": [6.67, 1.88, 3.9], "O36": [3.22, 1.77, 8.33], "O38": [0.55, 1.2, 3.92], "O39": [4.44, 1.1, 5.54], "O40": [7.88, 6.39, 4.3], "O44": [5.08, 3.6, 5.22], "O47": [6.39, 2.65, 7.34], "O48": [5.42, 1.87, 9.9], "O55": [2.29, 6.32, 7.52], "O57": [7.59, 6.1, 6.87], "O58": [8.22, 11.13, 2.53], "O59": [10.42, 4.97, 6.97], "O66": [9.56, 2.23, 5.93], "O70": [5.04, 6.17, 4.14], "Sn73": [9.2, 5.74, 5.62], "Sn74": [7.24, 1.88, 1.87], "Sn76": [3.69, 7.27, 5.35], "Sn80": [6.88, 3.13, 9.33], "Sn82": [4.21, 3.67, 0.71], "Sn84": [4.42, 2.5, 6.94], "Sn86": [0.59, 1.17, 5.98], "Sn87": [2.9, 10.81, 7.95], "Sn91": [6.27, 5.31, 5.4], "Sn102": [7.67, 2.21, 5.66], "Sn104": [1.82, 4.52, 6.56], "O106": [7.88, 4.13, 5.29]}}]}